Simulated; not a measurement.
{"formula": "BiMn3(BO3)4", "space_group": "C2", "property": "Bader charges", "method": {"name": "r²SCAN+U (U = 1.7 eV on Mn), with Bader's analysis of the density", "program": "our DFT code", "known_error": "In our tests on over 100 crystals, our DFT code's and VASP's mean charges of an element differed by 0.01 e in the median, and by about 0.3 e at most, in perchlorates, where our DFT code's match a calculation with all the electrons."}, "notes": ["Sites are numbered by element in the order of the structure's list, and are given only where an element's atoms differ by 0.05 e or more.", "A Bader charge is not an oxidation state: in a salt it's usually smaller, and in an alloy it also counts how the atoms share the space.", "Our own script averages the atoms' charges, and gives any maximum of the density on a bond between two like atoms of a non-metal or metalloid to those atoms.", "The values leave out spin–orbit coupling.", "The remaining notes are on the crystal's structure and ground state.", "In our tests on oxides, the gap in r²SCAN with a U missed measured ones by 0.5 eV on average, and was about as often too wide as too narrow.", "r²SCAN+U can choose the wrong magnetic order, or give one to a crystal that really has none.", "With a U, an order of the d orbitals can distort a crystal far more than it really does."], "caution": "The crystal's structure or ground state is in some doubt; see the notes after the results.", "structure": {"cell": {"a": 7.41, "b": 9.269, "c": 6.497, "beta": 113.15}, "sites": [["Bi", "2a", 0, 0, 0], ["Mn", "2a", 0, 0.4293, 0], ["Mn", "4c", 0.2195, 0.7622, 0.541], ["B", "2b", 0, 0.043, 0.5], ["B", "2b", 0, 0.4779, 0.5], ["B", "4c", 0.2174, 0.7169, 0.0546], ["O", "2b", 0, 0.6291, 0.5], ["O", "2b", 0, 0.8941, 0.5], ["O", "4c", 0.0871, 0.4104, 0.3761], ["O", "4c", 0.092, 0.1101, 0.381], ["O", "4c", 0.161, 0.7973, 0.195], ["O", "4c", 0.1959, 0.2787, 0.0762], ["O", "4c", 0.2, 0.5683, 0.038]], "relaxed_in": "r²SCAN+U (U = 1.7 eV on Mn)", "starting_structure": "a calculated one from the Alexandria database"}, "values": {"mean_charges_e": {"Bi": 2.08, "Mn": 1.92, "B": 2.42, "O": -1.46}, "charges_of_unlike_sites_e": {"O1": -1.41, "O2": -1.43, "O3": -1.46, "O4": -1.46, "O5": -1.51, "O6": -1.48, "O7": -1.45}, "mean_basin_volumes_Å3": {"Bi": 17.0, "Mn": 8.0, "B": 1.5, "O": 13.2}}, "ground_state": {"method": "r²SCAN+U", "program": "our DFT code", "energy_above_hull_meV_per_atom": 24, "magnetic_order": "ferrimagnetic", "kind_of_order_is_decided_in_this_method": false}, "notes_on_the_results": {"notes": ["The remaining notes are on the crystal's structure and ground state.", "The crystal's relaxation began in space group R32 with 20 atoms in the primitive cell, and didn't keep that symmetry.", "The magnetic order is undecided, since most of the net moment is that of Mn spins, alone or in chains or layers, on which the other spins' couplings largely cancel, and no order was obtained that differs only in that these alternate.", "Against the structure on which the magnetic orders were first compared, the lowest one's relaxation strains the crystal by up to 6.3% and shifts atoms by up to 0.14 Å."]}, "run_times": {"this_property": ["Our DFT code, r²SCAN+U single point with Bader charges (40 atoms, 100 k-points, spin-polarised): 3.6 min on 16 vCPUs (AMD EPYC)."]}}